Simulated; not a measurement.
{"formula": "K3BiPu2S6", "space_group": "C2/m", "property": "electric field gradients and quadrupole couplings", "method": {"name": "r²SCAN+rVV10", "program": "dft", "known_error": "In our tests on 74 crystals, none a known magnet or with a U, 83 quadrupole couplings lay typically 10% from the measured ones, but small ones can be far off, and in four salts with nearly degenerate d orbitals Fe's Mössbauer splittings were mostly 1.6 to 3 times too large."}, "notes": ["The gradients are for atoms at rest. Vzz is the tensor's principal value of largest size. A coupling is the size of eQVzz/h, for the isotope's tabulated quadrupole moment Q (Stone, IAEA, INDC(NDS)-0833, 2021, and for Bi arXiv:2503.19488). A site's number counts its element's sites in the structure's order. The gradients are calculated with harder PAW data than usual, which can change the gradients at elements other than Bi by about a tenth.", "Spin–orbit coupling is left out, which can move the gradients at and beside Bi and Pu. In our tests it moved some heavy elements' by next to nothing, and Bi's in Bi₂Se₃ by over half.", "The remaining notes are on the crystal's structure and ground state.", "A partly filled 5f shell has several states in r²SCAN, and a calculation can end in one that is up to 0.1 eV per atom above the lowest, with another gap and another ranking of the magnetic orders.", "r²SCAN puts the filled 5f levels of plutonium too high and the empty ones too low, so the real gap may be much wider than r²SCAN's.", "With spin–orbit coupling a gap in r²SCAN+rVV10 is usually too narrow, so it needn't be nearer the real one than the gap without.", "r²SCAN+rVV10 can choose the wrong magnetic order, or give one to a crystal that really has none."], "caution": "The crystal's structure or ground state is in some doubt; see the notes after the results.", "values": {"sites": {"K1": {"Vzz_1e21_V_per_m2": -1.42, "asymmetry": 0.27, "isotope": "39K", "quadrupole_coupling_size_MHz": 2.06, "highest_NQR_line_MHz": 1.04}, "K2": {"Vzz_1e21_V_per_m2": -1.41, "asymmetry": 0.1, "isotope": "39K", "quadrupole_coupling_size_MHz": 2.06, "highest_NQR_line_MHz": 1.03}, "Bi": {"Vzz_1e21_V_per_m2": -7.11, "asymmetry": 0.04, "Vzz_axis": "at 58° to its shortest bond (to S)", "isotope": "209Bi", "quadrupole_coupling_size_MHz": 72.6, "highest_NQR_line_MHz": 12.1}, "Pu": {"Vzz_1e21_V_per_m2": null}, "S1": {"Vzz_1e21_V_per_m2": 5.95, "asymmetry": 0.22, "isotope": "33S", "quadrupole_coupling_size_MHz": 9.98, "highest_NQR_line_MHz": 5.03}, "S2": {"Vzz_1e21_V_per_m2": 5.98, "asymmetry": 0.22, "isotope": "33S", "quadrupole_coupling_size_MHz": 10.0, "highest_NQR_line_MHz": 5.06}}}, "structure": {"cell": {"a": 7.166, "b": 12.408, "c": 7.625, "beta": 108.28}, "sites": [["K", "2a", 0, 0, 0], ["K", "4g", 0, 0.3353, 0], ["Bi", "2d", 0, 0.5, 0.5], ["Pu", "4h", 0, 0.1669, 0.5], ["S", "4i", 0.2332, 0, 0.7082], ["S", "8j", 0.2377, 0.3318, 0.7089]], "relaxed_in": "r²SCAN+rVV10", "starting_structure": "a calculated one from the Alexandria database"}, "ground_state": {"method": "r²SCAN+rVV10", "program": "dft", "energy_above_hull_meV_per_atom": 0, "magnetic_order": "antiferromagnetic"}, "notes_on_the_results": {"notes": ["In 10²¹ V/m², Vzz comes out as +11.9 (asymmetry 0.49) at Pu. That isn't given as a value, since the f shell may be partly filled, and this calculation can't be relied on for which of its orbitals are filled.", "By Löwdin's projections, Bi's p orbital along the axis of Vzz holds 0.73 electrons, and the two across it 0.67 each on average. These counts move charge from anions to cations, so they compare only between sites with like neighbours, and to about 0.03 electron. In our tests an imbalance of under 0.2 electron followed the gradient poorly.", "The gradients are those of the magnetic state, whose order, uneven filling of the orbitals or slight distortion can give a site a gradient or an asymmetry that the structure's symmetry forbids. Where it makes a site's atoms differ, the largest is given. Vzz runs from +5.44 to +5.95 at S1 and from +5.46 to +5.98 at S2. An NQR line leaves out the hyperfine field of that order, which would split it.", "The remaining notes are on the crystal's structure and ground state.", "The ground state's moments on plutonium are the spins alone, without the orbital moments that spin–orbit coupling brings. The real moments on plutonium, and their order, may be quite different, or they may vanish.", "In its magnetic order, a distortion shifts atoms by up to 0.02 Å, which is averaged out in the structure that is given.", "The ground state's band edges weren't searched for again with spin–orbit coupling, so its gap with that may be too wide."]}, "run_times": {"this_property": ["r²SCAN+rVV10 single point with electric field gradients (48 atoms, 48 k-points, spin-polarised, 800 eV cutoff): 34 min on 32 vCPUs (Intel Xeon).", "r²SCAN+rVV10 single point (48 atoms, 48 k-points, spin-polarised): 26 min on 32 vCPUs (Intel Xeon).", "Together these used 32 vCPU-hours."]}}